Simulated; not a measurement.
{"formula": "Sr2ScPd7P3", "space_group": "I-4m2", "property": "orbital make-up of the electronic states", "method": {"name": "r²SCAN, with Löwdin's projections of the states", "program": "our DFT code", "known_error": "In our tests on 61 crystals, our DFT code and VASP agreed within 0.05 eV on a centre and 1 point on a share nine times in ten, but another choice of orbitals often changes a share by 10 to 60% of itself, and typically moves a centre by 0.1 eV, or by 0.3 for an early metal's d and 0.7 for a metal's p."}, "notes": ["Our DFT code projects the states on free atoms' orbitals, made orthogonal by Löwdin's method, and our own script averages over energy, so counts and shares are approximate.", "A shell's centre is the mean energy of the middle 80% of its filled states, over all its element's atoms, and its marks are the means around their 10% and 90% points. Its count includes its share of the bonds, so a formally empty shell has one too.", "Energies are from the Fermi level, and states are counted down to −12 eV, or −17 for Sc 3d and P 3p. A shell may have gaps between its marks, so its centre is a mean and needn't be a level. Weight in a distant band can pull a mark far out, and the centre too.", "Densities of states are of both spins, and are converged to about 5%, except beside narrow peaks and in dips. Those at the Fermi level are averaged over about 0.1 eV, so beside a steep edge they take in its tail.", "The rest of the states lies in shells that aren't named, such as most elements' outer s, or in no orbital, as between the atoms. Most metals' empty p shells aren't projected on, so their neighbours' counts and shares take in part of that weight.", "The empty d shell of Sr is projected on for the shares, and not for the counts.", "The d shells of Sr and Sc are wide enough to take in part of the neighbours' states, so their weight in the filled states and at the Fermi level can be too high."], "values": {"filled_shells": {"Sc 3d": {"electrons_per_atom": 1.6, "centre_eV": -2.83, "lower_mark_eV": -4.8, "upper_mark_eV": -0.6}, "Pd 4d": {"electrons_per_atom": 9.3, "centre_eV": -3.3, "lower_mark_eV": -5.1, "upper_mark_eV": -1.7}, "P 3p": {"electrons_per_atom": 4.0, "centre_eV": -3.67, "lower_mark_eV": -5.7, "upper_mark_eV": -0.5}}, "states_at_the_fermi_level_per_eV_per_atom": 0.35, "mean_states_per_eV_per_atom_in_ranges_from_the_fermi_level": {"−1.5 to 0 eV": 0.51, "−0.3 to 0 eV": 0.42, "0 to 0.3 eV": 0.33, "0 to 1.5 eV": 0.32}, "shares_at_the_fermi_level_percent": {"Pd 4d": 41, "P 3p": 31, "Sr 4d": 9, "Sc 3d": 5, "the rest": 13}, "states_at_the_fermi_level_per_eV_per_atom_of_its_element": {"Sr 4d": 0.2, "Sc 3d": 0.24, "Pd 4d": 0.27, "P 3p": 0.47}}, "structure": {"cell": {"a": 4.159, "c": 26.859}, "sites": [["Sr", "4e", 0, 0, 0.1648], ["Sc", "2a", 0, 0, 0], ["Pd", "2b", 0, 0, 0.5], ["Pd", "4e", 0, 0, 0.2916], ["Pd", "4f", 0, 0.5, 0.0701], ["Pd", "4f", 0, 0.5, 0.5712], ["P", "2c", 0, 0.5, 0.25], ["P", "4e", 0, 0, 0.3815]], "relaxed_in": "r²SCAN", "starting_structure": "a calculated one, made by putting other elements into a structure from the Materials Project or the Crystallography Open Database and relaxing it with the learned potential PET-OMat"}, "ground_state": {"method": "r²SCAN", "program": "our DFT code", "energy_above_hull_meV_per_atom": 15, "magnetic_order": "none"}, "notes_on_the_results": {"notes": ["Within 1.5 eV of the Fermi level the density of states, per eV and atom and averaged over about 0.1 eV, is highest (0.82) at −1.40 eV. Within 1.5 eV of the Fermi level it is lowest (0.25) at +0.70 eV."]}, "run_times": {"this_property": ["Our DFT code, r²SCAN single point with density of states, 2 runs (13 atoms, 9×9×9 k-mesh, 16×16×16 k-mesh for the density of states): 1.9 min each on 16 vCPUs (AMD EPYC).", "Of these, the runs added for the analysis of the shells (methods run: r²SCAN) used 30 vCPU-minutes.", "Of these, the runs added for the analysis of the Fermi level (methods run: r²SCAN) used 30 vCPU-minutes.", "A calculation may also rest on runs that weren't added for it."]}}